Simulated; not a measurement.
{"formula": "CsRbAuSb", "space_group": "P2_1/m", "property": "Mössbauer parameters", "of": {"nucleus": "197Au"}, "method": {"name": "r²SCAN+rVV10", "program": "dft", "known_error": "Those of linear gold(I) were 11 to 38% too small, and those of square-planar gold(III) up to 1.9 mm/s off, most of all where the measured one is near zero."}, "notes": ["Spin–orbit coupling is left out, which can move the gradients at and beside Au and Sb. In our tests it moved some heavy elements' by next to nothing, and Bi's in Bi₂Se₃ by over half.", "The line was fitted to shifts from −1.47 to +2.45 mm/s, so one outside that range may be further off.", "The remaining notes are on the crystal's structure and ground state.", "Without spin–orbit coupling, a narrow gap in r²SCAN+rVV10 of a compound of Sb, Te, Hg or Tl can be too wide as well as too narrow."], "structure": {"cell": {"a": 6.425, "b": 6.957, "c": 7.38, "beta": 110.24}, "sites": [["Cs", "2e", 0.4629, 0.25, 0.8553], ["Rb", "2e", 0.8152, 0.25, 0.5404], ["Au", "2a", 0, 0, 0], ["Sb", "2e", 0.2109, 0.25, 0.2726]], "relaxed_in": "r²SCAN+rVV10", "starting_structure": "a calculated one from the Open Quantum Materials Database"}, "values": {"sites": {"Au": {"isomer_shift_mm_per_s": null, "quadrupole_splitting_mm_per_s": -5.52, "Vzz_1e21_V_per_m2": -51.9, "asymmetry": 0.13, "Vzz_axis": "towards a neighbouring Sb"}}}, "ground_state": {"method": "r²SCAN+rVV10", "program": "dft", "energy_above_hull_meV_per_atom": 0, "magnetic_order": "none"}, "notes_on_the_results": {"notes": ["The parameters are for atoms at rest. Velocities are for the γ ray of 77.3 keV. The splitting has the sign of eQVzz, for the ground level's tabulated quadrupole moment Q of +547 mb (Stone, IAEA, INDC(NDS)-0833, 2021).", "At Au the isomer shift comes out as +4.15 mm/s.", "By Löwdin's projections in the DFT code, Au's d orbitals hold 9.74 electrons, and dxy + dx²−y² − (dxz + dyz)/2 − dz² is +0.13, with z along the axis of Vzz. These counts move charge from anions to cations, so they compare only between sites with like neighbours, and to about 0.03 electron. A positive imbalance makes Vzz more positive, but uneven p orbitals, which aren't counted, often outweigh it.", "The isomer shift is against a source in Pt, from the density at the nucleus by a straight line that is fitted to the measured shifts of 12 sites. It misses those by nearly a fifth of their range, so the shift isn't given as a value."]}, "run_times": {"this_property": ["r²SCAN+rVV10 single point with electric field gradients (8 atoms, 120 k-points): 29 s on 4 vCPUs (Intel Xeon).", "r²SCAN+rVV10 single point (8 atoms, 120 k-points): 34 s on 4 vCPUs (Intel Xeon).", "Together these used 4.2 vCPU-minutes."]}}